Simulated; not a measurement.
{"formula": "MgCd2O3", "space_group": "Cmc2_1", "property": "lattice thermal conductivity", "of": {"temperature_K": 600}, "method": {"name": "the phonons' Boltzmann equation with three-phonon, four-phonon and isotope scattering, and wave-like tunnelling between branches, on forces from r²SCAN", "program": "The DFT code, phono3py 4.13 and FourPhonon 1.3, with our own scripts for the force constants", "known_error": "In our tests near 300 K, some in PBEsol, crystals that were too anharmonic for this method or had imaginary modes came out at 0.3 to 4 times the measured value."}, "notes": ["Mg and Cd are ordered here on sites with like surroundings, over which a real sample may mix them at random. The conductivity is the ordered model's. Scattering by disorder is left out, so the disordered alloy's may be several times lower, above all where it mixes unlike masses.", "Wavevectors q are in the reciprocal axes of the conventional cell.", "The remaining notes are on the crystal's structure and ground state.", "The gap of an oxide of Zn, Cd, In or tetravalent Sn in r²SCAN is often half the real one."], "caution": "Some of these results are doubtful; see the notes after them.", "values": {"conductivity_W_per_m_K": null}, "structure": {"cell": {"a": 10.557, "b": 6.084, "c": 5.445}, "sites": [["Mg", "4a", 0, 0.1609, 0], ["Cd", "8b", 0.1628, 0.3277, 0.4904], ["O", "4a", 0, 0.1365, 0.3602], ["O", "8b", 0.1534, 0.3209, 0.9004]], "relaxed_in": "r²SCAN", "starting_structure": "a calculated one from the Alexandria database"}, "ground_state": {"method": "r²SCAN", "program": "dft", "energy_above_hull_meV_per_atom": 85, "magnetic_order": "none"}, "notes_on_the_results": {"notes": ["The conductivity isn't settled, since in displacements as large as thermal motion's at 600 K the cubic forces are 32.7% of the harmonic ones, and we trust force constants of the lattice at rest only up to 30%. Its phonons' widths are on average 3.2% of their frequencies. The fitted force constants give no imaginary phonon.", "The solution itself came to 3.99 W/(m K), as a mean over directions. That and the figures below may be far off, and count as no values. In our tests, crystals that were too anharmonic mostly came out at 0.4 to 0.9 times their measured conductivities, but CuI at 4 times. The force constants were fitted to the forces in 118 randomly displaced supercells, with Born charges found by perturbation theory with r²SCAN.", "By direction, the solution came to 3.14 W/(m K) along a, 3.79 along b and 5.03 along c.", "The heat capacity is 2.68 MJ/(m³ K). In displacements as large as classical thermal motion's, the cubic forces are 33% of the harmonic ones. The strongest bonds set that figure, which says little of a loosely held atom. Over all the modes, most of which carry little heat, the phonons' widths are on average 3.2% of their frequencies. Four-phonon collisions make 17% of the scattering of those that carry the heat.", "Half of the heat is carried by phonons below 45 cm⁻¹, and nine tenths below 109, in a spectrum that reaches 600 and whose widest gap runs from 150 to 195. Half is carried by free paths of over 31 nm, in modes that hold 0.73% of the heat capacity. Half is carried by phonons that are faster than 2.1 km/s, and half by those that live longer than 13 ps. These medians follow whichever modes still carry the heat, so more scattering can raise them.", "By frequency, in steps of 25 cm⁻¹ from zero, the shares of the heat are 20, 38, 22, 9, 3, 2, 0, 0 and 1%, with 4% above 225. By branch, counted from the lowest at each wavevector, the first 6 carry 22, 25, 28, 4, 3 and 4%, and the other 30 together 14%.", "These are the 8 modes with the largest shares of the heat on this mesh of 810 wavevectors, each with its number of equivalent wavevectors, its frequency, speed and lifetime, and their joint share: branch 3 at q = (0, 0, 1/9), ×2, 35 cm⁻¹, 4.9 km/s, 46 ps, 3.5%; branch 3 at q = (0, 1/9, 0), ×2, 32 cm⁻¹, 5.0 km/s, 46 ps, 3.2%; branch 3 at q = (1/5, 1/9, 1/9), ×8, 55 cm⁻¹, 4.6 km/s, 16 ps, 3.1%; branch 3 at q = (1/5, 0, 1/9), ×4, 45 cm⁻¹, 4.8 km/s, 23 ps, 2.7%; branch 3 at q = (1/5, 0, 0), ×2, 33 cm⁻¹, 5.1 km/s, 36 ps, 2.7%; branch 3 at q = (0, 1/9, 1/9), ×4, 44 cm⁻¹, 4.7 km/s, 23 ps, 2.6%; branch 2 at q = (0, 1/9, 0), ×2, 15 cm⁻¹, 2.4 km/s, 140 ps, 2.3%; branch 3 at q = (1/5, 1/9, 0), ×4, 45 cm⁻¹, 4.8 km/s, 20 ps, 2.3%. The modes nearest Γ also stand for the longer waves that the mesh misses, so their shares, and those of the lowest frequencies, depend on the mesh. The four-phonon rates are sampled at random, so the lifetime and share of a mode that is scattered mostly that way can be far off.", "It would be 22% higher without four-phonon scattering, 1% higher with one isotope of each element, and 1% lower by relaxation times, which treat every collision as resisting the flow. Tunnelling between modes gives 6% of it, or 0.26 W/(m K), which is left out of the shares of the heat above. Our own correction for the longest sound waves, which phono3py's mesh samples poorly, gives 13% of the conductivity. In grains of 100 nm, whose walls scatter every phonon, it is 2.75 W/(m K), or 69% as much. Of the heat in those grains, tunnelling aside, half is carried below 55 cm⁻¹ and nine tenths below 132, and the lowest three branches carry 64%. With the bulk crystal's tunnelling, the conductivity within such a grain is 2.13 W/(m K) along a, 2.53 along b and 3.60 along c. Tunnelling isn't calculated again for the mean values without four-phonon scattering, with one isotope of each element and in grains, but is held at 0.26 W/(m K).", "By the fitted force constants, the lowest optical mode at Γ is 72 cm⁻¹, moving the atoms mostly along a, with 88% of its kinetic energy on Cd; and the lowest mode of the waves that double the cell, at q = (0, 0, 1/2), is 44 cm⁻¹, with 89% of its kinetic energy on Cd and 11% on O.", "A separate calculation of its harmonic spectrum, by frozen waves, found no imaginary mode at its own wavevectors."]}, "run_times": {"this_property": ["Drawing of randomly displaced supercells: 1 s on 4 vCPUs (Intel Xeon).", "r²SCAN single point, 84 runs: from 9 s (60 atoms, 6 k-points) to 24 s (60 atoms, 16 k-points) on 16 vCPUs (AMD EPYC), summing to 21 min.", "r²SCAN single point, 38 runs: from 14 s (36 atoms, 9 k-points) to 34 s (48 atoms, 2×2×2 k-mesh) on 4 vCPUs (AMD EPYC), summing to 14 min.", "r²SCAN DFPT permittivity and Born charges with their ground state (12 atoms, 120 k-points, further k-points of its own for the field's response): 62 s on 16 vCPUs (AMD EPYC).", "phono3py and FourPhonon, phonon Boltzmann transport with three-phonon scattering and randomly sampled four-phonon processes, after a fit of force constants to given forces (12 atoms, 810 three-phonon q-points): 3.9 min on 16 vCPUs (Intel Xeon).", "Together these used 7.9 vCPU-hours."]}}